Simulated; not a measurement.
{"formula": "Sr2MgGa3Sn4", "space_group": "P-4m2", "property": "electric field gradients and quadrupole couplings", "method": {"name": "r²SCAN", "program": "dft", "known_error": "In our tests on 74 crystals, 83 quadrupole couplings of various elements lay typically 10% from the measured ones, and within 25% four times in five, though small ones can be far off."}, "notes": ["The gradients are for atoms at rest. Vzz is the tensor's principal value of largest size. A coupling is the size of eQVzz/h, for the isotope's tabulated quadrupole moment Q (Stone, IAEA, INDC(NDS)-0833, 2021). A site's number counts its element's sites in the structure's order.", "Spin–orbit coupling is left out, which can move the gradients at and beside Sn. In our tests it moved some heavy elements' by next to nothing, and Bi's in Bi₂Se₃ by over half.", "The remaining notes are on the crystal's structure and ground state.", "r²SCAN puts grey tin, the reference for Sn, about 0.1 eV per atom too far below white tin, the metal (against the real difference in Mehl et al., arXiv:2010.07168). So a metal's formation energy can be about 0.1 eV too high for each Sn atom, as our fit to measured intermetallics also finds, with a wide scatter. That changes its energy above the hull only where elemental Sn is a competing phase."], "caution": "Some of these results are doubtful; see the notes after them.", "values": {"sites": {"Sr": {"Vzz_1e21_V_per_m2": -0.09, "asymmetry": 0.09, "isotope": "87Sr", "quadrupole_coupling_size_MHz": 0.665, "highest_NQR_line_MHz": 0.111}, "Mg": {"Vzz_1e21_V_per_m2": -0.39, "asymmetry": 0.0, "isotope": "25Mg", "quadrupole_coupling_size_MHz": 1.87, "highest_NQR_line_MHz": 0.56}, "Ga1": {"Vzz_1e21_V_per_m2": -4.31, "asymmetry": 0.0, "Vzz_axis": "along c", "isotope": "69Ga", "quadrupole_coupling_size_MHz": 17.8, "highest_NQR_line_MHz": 8.91}, "Ga2": {"Vzz_1e21_V_per_m2": -3.01, "asymmetry": 0.08, "Vzz_axis": "along c (towards a neighbouring Sn)", "isotope": "69Ga", "quadrupole_coupling_size_MHz": 12.4, "highest_NQR_line_MHz": 6.22}, "Sn1": {"Vzz_1e21_V_per_m2": -16.5, "asymmetry": 0.0}, "Sn2": {"Vzz_1e21_V_per_m2": -17.5, "asymmetry": 0.0}, "Sn3": {"Vzz_1e21_V_per_m2": -14.6, "asymmetry": 0.71}}}, "structure": {"cell": {"a": 4.979, "c": 10.82}, "sites": [["Sr", "2g", 0, 0.5, 0.2537], ["Mg", "1a", 0, 0, 0], ["Ga", "1b", 0.5, 0.5, 0], ["Ga", "2g", 0, 0.5, 0.6201], ["Sn", "1c", 0.5, 0.5, 0.5], ["Sn", "1d", 0, 0, 0.5], ["Sn", "2g", 0, 0.5, 0.8672]], "relaxed_in": "r²SCAN", "starting_structure": "a calculated one from the Alexandria database"}, "ground_state": {"method": "r²SCAN", "program": "dft", "energy_above_hull_meV_per_atom": 95, "magnetic_order": "none"}, "notes_on_the_results": {"notes": ["By Löwdin's projections, Ga1's p orbital along the axis of Vzz holds 0.78 electrons, and the two across it 0.68 each on average; Ga2's p orbital along the axis of Vzz holds 0.76 electrons, and the two across it 0.72 each on average. These counts move charge from anions to cations, so they compare only between sites with like neighbours, and to about 0.03 electron. In our tests an imbalance of under 0.2 electron followed the gradient poorly.", "At Sr, Mg, Sn1, Sn2 and Sn3, a coarser mesh of k-points may change the gradient by up to a quarter, or by 0.04 × 10²¹ V/m² where it is small."]}, "run_times": {"this_property": ["r²SCAN single point with electric field gradients (10 atoms, 1,440 k-points): 25 s on 16 vCPUs (AMD EPYC).", "r²SCAN single point with electric field gradients (10 atoms, 648 k-points): 36 s on 4 vCPUs (AMD EPYC).", "r²SCAN single point (10 atoms, 384 k-points): 27 s on 4 vCPUs (AMD EPYC).", "Together these used 11 vCPU-minutes."]}}